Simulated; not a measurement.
{"formula": "FeSbO2Cl", "space_group": "P1", "property": "effective masses", "method": {"name": "r²SCAN+U+rVV10 without spin–orbit coupling or phonons, as the bare bands' conductivity masses, averaged over each edge's carriers at 300 K", "program": "The DFT code and BoltzTraP2 26.3.1"}, "notes": ["A carrier's mass is the harmonic mean over directions.", "The distance to the next band is the least at one k-point, among the states within 0.1 eV of the edge.", "The moments are held in their order, which a real crystal may have lost at 300 K. Another order, even of nearly the same energy, can halve or double a heavy mass.", "These masses can depend strongly on the U, and with the same U two codes differed by a quarter in one of our tests. Real carriers in such a crystal may hop as small polarons, which are left out.", "The remaining notes are on the crystal's structure and ground state.", "In our tests on oxides, the gap in r²SCAN with a U missed measured ones by 0.5 eV on average, and was about as often too wide as too narrow.", "r²SCAN+U+rVV10 can choose the wrong magnetic order, or give one to a crystal that really has none.", "With a U, an order of the d orbitals can distort a crystal far more than it really does."], "caution": "Some of these results are doubtful; see the notes after them.", "structure": {"cell": {"a": 3.823, "b": 5.776, "c": 7.473, "alpha": 103.87, "beta": 90.15, "gamma": 90.25}, "sites": [["Fe", "1a", 0, 0, 0], ["Fe", "1a", 0.4952, 0.6642, 0.1476], ["Sb", "1a", 0.4887, 0.6445, 0.6716], ["Sb", "1a", 0.9902, 0.0194, 0.4766], ["O", "1a", 0.488, 0.847, 0.9322], ["O", "1a", 0.4886, 0.8578, 0.4753], ["O", "1a", 0.985, 0.8167, 0.2164], ["O", "1a", 0.9894, 0.8064, 0.6737], ["Cl", "1a", 0.4802, 0.2929, 0.2474], ["Cl", "1a", 0.9821, 0.3709, 0.9002]], "relaxed_in": "r²SCAN+U+rVV10 (U = 2.5 eV on Fe)", "starting_structure": "a calculated one from the Alexandria database"}, "values": {"electron_mass_mₑ": 4.7, "electron_masses_by_direction_mₑ": {"at 33° from [1−1−1]": 3.6, "at 5° from [110]": 4.4, "at 19° from c": 7.7}, "electron_density_of_states_mass_mₑ": 4.7, "effective_density_of_conduction_states_at_300_K_per_cm3": 2.6e+20, "distance_to_the_next_conduction_band_of_its_spin_eV": 0.05, "hole_mass_mₑ": 4.6, "hole_masses_by_direction_mₑ": {"at 17° from c": 2.7, "at 14° from the normal to the ac plane": 5.8, "at 22° from the normal to the bc plane": 8.9}, "hole_density_of_states_mass_mₑ": 5.5, "effective_density_of_valence_states_at_300_K_per_cm3": 3.3e+20, "distance_to_the_next_valence_band_of_its_spin_eV": 0.21}, "ground_state": {"method": "r²SCAN+U+rVV10", "program": "dft", "energy_above_hull_meV_per_atom": 28, "magnetic_order": "antiferromagnetic"}, "notes_on_the_results": {"notes": ["The magnetic cell is twice as large as the crystal's primitive cell. That folds the bands, so the next band can be the same one, brought from another wavevector.", "The remaining notes are on the crystal's structure and ground state.", "The crystal's structure is within 0.1 Å of space group P2_1.", "The crystal's relaxation began in space group P2_1/m with 10 atoms in the primitive cell, and didn't keep that symmetry."], "on_the_method": {"known_error": "We have no test on magnets or on bands as narrow as its electrons' and holes', whose masses depend strongly on the functional and the U, and whose real carriers often hop as small polarons."}}, "run_times": {"this_property": ["r²SCAN+U+rVV10 single point with band energies, 6 runs (20 atoms, 120 k-points, spin-polarised): from 22 s (bands at 1 k-point) to 4.3 min (bands at 269 k-points) on 16 vCPUs, summing to 12 min.", "BoltzTraP2, band interpolation and Boltzmann transport (20 atoms, 12 bands, 621 irreducible k-points): 10 s on 4 vCPUs (AMD EPYC).", "Together these used 3.3 vCPU-hours."]}}